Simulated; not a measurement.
{"material": "amorphous SiO₂/largely crystalline HfO₂ with an oxide layer of 75% Mo and 25% V", "family": "dipole layers between amorphous silica and largely crystalline hafnia", "design": {"dopant": "V", "codopant": "Mo", "share": 75}, "added_cations_1e14_per_cm2": {"Mo": 5.44, "V": 1.81}, "method": "Learned potentials made this structure. NEP89 quenched the two films, and PET-MAD relaxed them, and then, with every mass set to 25 u, melted the middle of the stack at 5000 K, held it at 3200 K for 4.5 ps, cooled it to 1400 K in 9 ps and then to 100 K, and relaxed it. r²SCAN at 500 eV (PAW, Γ point, dipole correction) then relaxed it for up to 12 steps, towards 0.12 eV/Å. Atoms tagged 0 stayed where the potentials put them, and those tagged 2 moved as one body. The undoped stacks' and crystalline oxides' values were calculated beforehand in the DFT code, with the same PAW files. A threshold shift is the vacuum step of a blank, which is the same stack with a layer of HfO₂, less this stack's.", "check_against_measurements": "This method missed its check: for six elements, differences between mean shifts were 0.32 V off, where 0.25 was allowed and predicting no change gives 0.44. That supports a large change's direction, and not its size. The other quantities are unchecked. No measured shift was compared for Mo. No measured shift was compared for V.", "limits": "There is no silicon channel, gate metal or fixed charge, and the layer was put at the interface by hand. The potentials have no explicit long-range electrostatics. PET-MAD's energies favour large dipoles more than r²SCAN's do, so it probably exaggerates differences between layers. The slab's free faces can set its gap. The melt's height is fixed by an assumed volume for each oxide, which the added thickness mostly repeats.", "note": "This is one small glass. Its step scatters from glass to glass by 0.6 to 1.2 V, depending on the layer, so only the mean of many is a prediction. A state's shares are as the DFT code divides it among the atoms, and another division would give other shares.", "zero_of_the_shifts": "The blank only adds HfO₂ to HfO₂, which should shift nothing, yet its vacuum step lies 0.26 ± 0.05 V from that of the stack with no layer, for an unknown cause. So the zero of these shifts is unsure by about that much, and those from the blank were mostly more negative than the measured ones. This layer's mean shift is negative from the blank and positive from the stack with no layer, so the calculation doesn't show which way it moves a threshold.", "threshold_shift_of_all_cells_V": {"mean": -0.216, "standard_error": 0.086, "cells": 121, "mean_from_the_stack_with_no_layer": 0.033}, "r2SCAN": {"vacuum_step_hafnia_less_silica_eV": -1.494, "slab_gap_eV": 2.13, "highest_filled_state_shares": {"O": 0.95, "Si": 0.0, "Hf": 0.05, "Mo": 0.0, "V": 0.0}, "lowest_empty_state_shares": {"O": 0.36, "Si": 0.01, "Hf": 0.0, "Mo": 0.49, "V": 0.14}, "threshold_shift_V": -0.077, "largest_force_left_eV_per_angstrom": 0.386, "dopants": {"Mo": {"effective_coordination_number": 4.39, "oxygen_bond_angstrom": 1.82, "share_of_its_oxygens_on_Si": 0.08, "share_of_its_oxygens_on_Hf": 0.42}, "V": {"effective_coordination_number": 3.73, "oxygen_bond_angstrom": 1.708, "share_of_its_oxygens_on_Si": 0.0, "share_of_its_oxygens_on_Hf": 0.38}}, "Si_O_Si_bridges": 47, "oxygens_on_one_Si": 2, "O_O_bonds": 0}, "structure_from_the_learned_potentials": {"cell_angstrom": [10.5, 10.5, 31.0], "elements": "O Si Si O O Si Si O O Si O O O O O O Si Si O O O O O Si O O O O O Si O O Si Si Si O O O O O Si O Si O O Si O Si O O O O O O Si Si Si O Si O Si O O O O O Si Si Si O O O O O O O Hf O O Hf Hf O Hf O Hf O O Hf O O O Hf O O Hf O Hf O O Hf O O O O Hf O O O Hf Hf O O O Hf O Hf O Hf O O O Hf O Hf O Hf O O O Hf O O Hf O O Hf O Hf O O O Hf O O Mo O Mo Mo O Mo O O O O Mo O O O O O O O O O O O O O O O O O V V Mo", "tags": "0111011010010010000011001111000001011000110100110100011000110100110110001221211212112121121222211112112222122112222121112112211212111221221121221111111111111111111111111111111", "positions_angstrom": [[3.617, 1.126, 7.567], [0.245, 0.715, 11.738], [7.853, 0.693, 12.001], [7.94, 0.84, 10.377], [2.63, 7.328, 5.74], [6.97, 5.637, 11.755], [3.111, 1.412, 11.666], [6.095, 4.151, 5.977], [7.049, 6.917, 12.769], [1.507, 3.139, 6.363], [9.418, 0.23, 6.194], [1.993, 8.428, 10.091], [2.141, 4.634, 6.124], [0.182, 6.115, 6.186], [6.066, 2.873, 10.337], [10.441, 2.784, 6.031], [6.279, 2.517, 6.168], [1.749, 6.162, 6.516], [7.219, 9.412, 7.046], [8.988, 1.961, 8.117], [3.636, 10.433, 12.07], [9.365, 1.017, 12.558], [2.459, 2.173, 5.466], [8.832, 9.543, 7.147], [6.315, 4.327, 12.455], [4.708, 8.208, 11.349], [8.48, 7.959, 10.864], [2.328, 8.081, 12.569], [9.32, 8.074, 6.751], [2.61, 7.685, 8.836], [4.846, 8.746, 6.507], [6.202, 2.205, 7.766], [6.778, 5.261, 6.968], [7.998, 8.221, 12.424], [9.443, 6.507, 7.122], [0.004, 1.212, 10.203], [6.754, 1.73, 12.572], [1.699, 2.822, 7.958], [9.465, 6.393, 8.754], [7.808, 2.2, 5.716], [1.151, 8.21, 11.445], [5.971, 6.086, 10.57], [3.26, 8.761, 6.284], [0.25, 6.886, 11.141], [5.09, 1.649, 5.451], [9.194, 1.832, 6.492], [2.955, 1.591, 10.059], [3.759, 8.874, 12.454], [9.324, 9.931, 8.645], [8.461, 5.401, 11.074], [3.969, 6.852, 9.15], [2.619, 8.9, 7.761], [6.53, 4.688, 8.468], [0.376, 9.59, 11.745], [5.798, 2.869, 11.929], [3.077, 2.262, 8.594], [6.088, 8.315, 7.413], [6.265, 6.781, 6.923], [9.312, 6.631, 10.38], [1.586, 1.47, 12.271], [3.602, 1.123, 5.936], [4.222, 2.496, 12.199], [8.343, 5.433, 6.623], [1.749, 6.509, 8.124], [7.336, 9.702, 12.404], [4.755, 4.542, 16.794], [5.746, 3.326, 8.845], [9.176, 0.895, 9.332], [5.19, 7.378, 10.067], [5.972, 8.356, 9.046], [3.092, 10.142, 5.433], [4.138, 3.494, 8.694], [1.9, 4.404, 14.019], [0.27, 7.908, 23.543], [0.319, 9.66, 25.498], [9.399, 9.632, 21.74], [1.685, 9.658, 24.023], [9.687, 4.933, 19.474], [6.657, 2.596, 21.929], [6.934, 2.651, 24.042], [0.019, 7.888, 21.442], [5.522, 0.906, 23.553], [7.958, 2.453, 20.151], [4.013, 6.087, 21.7], [9.525, 4.402, 25.134], [6.711, 0.845, 20.037], [8.377, 9.656, 25.563], [0.113, 4.498, 21.38], [1.672, 0.741, 20.017], [8.045, 4.401, 23.755], [1.059, 5.035, 16.668], [6.934, 6.152, 24.041], [3.12, 9.656, 25.557], [8.379, 6.155, 25.563], [1.684, 2.657, 24.02], [4.16, 9.854, 21.39], [5.392, 7.972, 21.465], [8.933, 6.139, 16.286], [3.547, 1.668, 16.786], [6.937, 9.653, 24.037], [1.411, 9.565, 21.852], [0.358, 6.679, 14.52], [5.564, 2.651, 25.514], [5.518, 4.401, 23.555], [1.683, 6.158, 24.023], [2.8, 7.908, 23.739], [1.049, 2.89, 18.609], [8.048, 7.903, 23.75], [9.524, 7.904, 25.133], [5.455, 4.397, 21.45], [6.614, 6.218, 21.863], [5.519, 7.897, 23.554], [8.378, 2.651, 25.567], [9.526, 0.905, 25.132], [5.564, 6.15, 25.514], [2.717, 9.462, 20.054], [0.268, 4.407, 23.542], [5.271, 1.062, 21.415], [4.274, 1.661, 19.353], [3.229, 6.662, 15.177], [0.321, 2.657, 25.499], [2.523, 2.579, 20.01], [9.343, 6.105, 21.701], [4.267, 4.405, 25.135], [5.563, 9.654, 25.504], [10.218, 3.95, 17.766], [1.387, 6.244, 21.882], [2.802, 0.906, 23.737], [6.668, 9.63, 21.914], [4.267, 7.904, 25.135], [1.41, 2.596, 21.806], [6.283, 1.285, 17.29], [0.112, 0.841, 21.395], [2.798, 4.41, 23.739], [0.32, 6.155, 25.5], [8.007, 9.616, 20.221], [0.273, 0.911, 23.541], [4.268, 0.904, 25.134], [9.256, 0.794, 19.871], [4.51, 4.877, 19.643], [8.05, 0.904, 23.747], [7.976, 6.23, 20.125], [3.121, 2.657, 25.55], [3.121, 6.158, 25.555], [1.691, 5.666, 15.106], [4.452, 8.7, 13.918], [2.814, 6.248, 20.232], [9.251, 7.603, 15.42], [9.455, 2.787, 21.445], [4.954, 5.733, 17.953], [7.103, 4.328, 20.252], [4.122, 2.796, 21.489], [4.766, 7.388, 17.064], [10.17, 8.604, 16.408], [3.997, 8.413, 15.702], [4.036, 7.79, 19.969], [8.03, 0.605, 15.634], [1.94, 4.558, 20.286], [3.595, 9.952, 18.331], [7.646, 9.626, 18.042], [8.279, 2.968, 18.187], [9.118, 8.213, 13.579], [5.199, 9.814, 16.291], [6.864, 3.313, 15.453], [9.225, 7.915, 19.853], [2.516, 9.093, 16.011], [2.917, 6.146, 18.436], [1.545, 7.758, 19.966], [7.494, 8.501, 15.667], [6.744, 7.929, 20.011], [9.479, 2.944, 16.073], [6.681, 5.867, 18.287], [4.5, 0.86, 17.738], [7.038, 9.915, 16.547], [7.81, 2.313, 16.398]]}, "structure_after_r2SCAN": {"cell_angstrom": [10.5, 10.5, 31.0], "elements": "O Si Si O O Si Si O O Si O O O O O O Si Si O O O O O Si O O O O O Si O O Si Si Si O O O O O Si O Si O O Si O Si O O O O O O Si Si Si O Si O Si O O O O O Si Si Si O O O O O O O Hf O O Hf Hf O Hf O Hf O O Hf O O O Hf O O Hf O Hf O O Hf O O O O Hf O O O Hf Hf O O O Hf O Hf O Hf O O O Hf O Hf O Hf O O O Hf O O Hf O O Hf O Hf O O O Hf O O Mo O Mo Mo O Mo O O O O Mo O O O O O O O O O O O O O O O O O V V Mo", "tags": "0111011010010010000011001111000001011000110100110100011000110100110110001221211212112121121222211112112222122112222121112112211212111221221121221111111111111111111111111111111", "positions_angstrom": [[3.617, 1.126, 7.567], [0.263, 0.732, 11.737], [7.881, 0.692, 12.014], [7.954, 0.817, 10.391], [2.63, 7.328, 5.74], [6.992, 5.638, 11.755], [3.113, 1.441, 11.656], [6.095, 4.151, 5.977], [7.092, 6.916, 12.78], [1.507, 3.139, 6.363], [9.418, 0.23, 6.194], [2.002, 8.438, 10.089], [2.141, 4.634, 6.124], [0.182, 6.115, 6.186], [6.08, 2.867, 10.333], [10.441, 2.784, 6.031], [6.279, 2.517, 6.168], [1.749, 6.162, 6.516], [7.219, 9.412, 7.046], [8.988, 1.961, 8.117], [3.623, 10.448, 12.008], [9.388, 1.032, 12.568], [2.459, 2.173, 5.466], [8.832, 9.543, 7.147], [6.344, 4.322, 12.444], [4.731, 8.216, 11.339], [8.516, 7.967, 10.874], [2.364, 8.093, 12.572], [9.32, 8.074, 6.751], [2.61, 7.685, 8.836], [4.846, 8.746, 6.507], [6.202, 2.205, 7.766], [6.778, 5.261, 6.968], [8.05, 8.204, 12.434], [9.443, 6.507, 7.122], [0.011, 1.208, 10.201], [6.764, 1.719, 12.57], [1.699, 2.822, 7.958], [9.465, 6.393, 8.754], [7.808, 2.2, 5.716], [1.178, 8.222, 11.45], [5.986, 6.095, 10.58], [3.26, 8.761, 6.284], [0.274, 6.896, 11.147], [5.09, 1.649, 5.451], [9.194, 1.832, 6.492], [2.944, 1.61, 10.058], [3.784, 8.908, 12.422], [9.324, 9.931, 8.645], [8.481, 5.411, 11.075], [3.969, 6.852, 9.15], [2.619, 8.9, 7.761], [6.53, 4.688, 8.468], [0.41, 9.606, 11.762], [5.814, 2.866, 11.924], [3.077, 2.262, 8.594], [6.088, 8.315, 7.413], [6.265, 6.781, 6.923], [9.339, 6.631, 10.377], [1.593, 1.505, 12.273], [3.602, 1.123, 5.936], [4.238, 2.503, 12.195], [8.343, 5.433, 6.623], [1.749, 6.509, 8.124], [7.415, 9.694, 12.472], [4.824, 5.21, 16.855], [5.746, 3.326, 8.845], [9.181, 0.893, 9.332], [5.195, 7.375, 10.06], [5.972, 8.356, 9.046], [3.092, 10.142, 5.433], [4.138, 3.494, 8.694], [2.626, 4.709, 14.066], [0.315, 8.582, 23.586], [0.364, 10.333, 25.541], [9.436, 10.321, 21.779], [1.73, 10.331, 24.066], [9.692, 5.591, 19.507], [6.732, 3.262, 21.977], [6.978, 3.324, 24.085], [0.068, 8.593, 21.482], [5.567, 1.579, 23.596], [7.991, 3.126, 20.158], [4.072, 6.779, 21.76], [9.57, 5.076, 25.177], [6.702, 1.532, 20.05], [8.422, 10.329, 25.606], [0.145, 5.142, 21.389], [1.753, 1.406, 20.032], [8.09, 5.074, 23.798], [1.371, 5.114, 16.586], [6.978, 6.826, 24.084], [3.165, 10.329, 25.601], [8.424, 6.829, 25.606], [1.729, 3.33, 24.064], [4.211, 10.533, 21.399], [5.423, 8.618, 21.507], [9.396, 6.305, 16.513], [3.714, 2.124, 16.519], [6.982, 10.326, 24.08], [1.467, 10.248, 21.881], [0.44, 6.494, 14.373], [5.608, 3.325, 25.557], [5.563, 5.074, 23.598], [1.728, 6.831, 24.066], [2.844, 8.582, 23.782], [0.959, 3.601, 18.84], [8.093, 8.576, 23.793], [9.568, 8.578, 25.176], [5.492, 5.053, 21.497], [6.665, 6.875, 21.91], [5.564, 8.57, 23.598], [8.423, 3.324, 25.61], [9.57, 1.578, 25.175], [5.609, 6.823, 25.557], [2.813, 10.159, 20.037], [0.313, 5.08, 23.585], [5.364, 1.705, 21.537], [4.249, 2.701, 19.096], [3.147, 7.245, 15.396], [0.366, 3.331, 25.542], [2.545, 3.284, 20.041], [9.405, 6.774, 21.744], [4.312, 5.079, 25.179], [5.608, 10.327, 25.547], [10.199, 4.558, 17.753], [1.442, 6.961, 21.89], [2.847, 1.579, 23.78], [6.706, 10.32, 21.959], [4.312, 8.578, 25.179], [1.448, 3.248, 21.871], [6.374, 1.922, 17.286], [0.168, 1.525, 21.417], [2.843, 5.083, 23.782], [0.364, 6.829, 25.543], [8.04, 10.288, 20.26], [0.318, 1.584, 23.584], [4.313, 1.578, 25.177], [9.279, 1.455, 19.9], [4.576, 5.533, 19.7], [8.095, 1.577, 23.79], [8.036, 6.887, 20.187], [3.166, 3.33, 25.593], [3.166, 6.832, 25.598], [1.983, 5.87, 15.095], [4.536, 8.836, 13.863], [2.809, 6.961, 20.306], [9.615, 7.658, 15.381], [9.494, 3.447, 21.462], [5.0, 6.367, 18.058], [7.131, 4.998, 20.294], [4.198, 3.392, 21.506], [4.674, 8.036, 17.247], [10.768, 8.671, 16.046], [4.152, 8.92, 15.687], [4.075, 8.433, 19.991], [8.185, 0.951, 15.676], [2.033, 5.235, 20.432], [3.907, 10.689, 18.42], [7.716, 10.168, 18.076], [8.272, 3.615, 18.183], [9.207, 8.15, 13.573], [5.637, 10.076, 16.018], [7.163, 3.742, 15.347], [9.268, 8.594, 19.903], [2.843, 9.923, 15.897], [2.859, 6.742, 18.533], [1.591, 8.476, 19.987], [8.002, 8.655, 15.865], [6.778, 8.594, 20.077], [9.663, 3.204, 16.253], [6.729, 6.562, 18.33], [4.612, 1.667, 17.738], [7.359, 10.135, 16.468], [7.914, 2.723, 16.44]]}, "run_times": ["melt and quench of 2 cells with the learned potential PET-MAD, 64 runs (175 atoms): 3,344 to 6,126 s each on 4 vCPUs (AMD EPYC, Intel Xeon).", "r²SCAN relaxation, 128 runs (175 atoms): 108 to 1,922 s each on 16 vCPUs (AMD EPYC, Intel Xeon).", "HSE06 single point, 3 runs (175 atoms): 608 to 1,364 s each on 16 vCPUs (AMD EPYC, Intel Xeon)."]}